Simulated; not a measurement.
{"fragment": "Al(CH3)2Cl", "formula": "AlC2H6Cl", "covered_by": "CH3*, 10 in the cell, or 6.8 a nm²", "face": "θ-CuAl₂(001)", "about": "Part of a network of reactions for the thermal atomic layer deposition of CuAl2 on itself. The slab was cut from the crystal at rev-vdW-DF2's lattice (a = 6.044, c = 4.870 Å), and is 7.1 Å thick, with its lowest 55% of atoms held and Al outermost. In rev-vdW-DF2 it had the lowest surface energy of 29 endings of 9 low-index faces that aren't polar, each in its smallest cell, at chemical potentials midway between those of the film's equilibria with its two neighbouring solids. In rev-vdW-DF2's tests of this slab with Cl, CO and an adatom, a finer k-mesh than the energies' moved an energy of adsorption by up to 0.07 eV (5.8%), a wider cell (where the site was the same) by 0.02 eV (1.8%), and more held layers by 0.10 eV (8.0%), where the percentages are of those energies' mean size. The film is taken to be this form of the crystal, though it may grow in another, or be amorphous.", "method": "Plane-wave PAW DFT in our DFT code. rev-vdW-DF2 made the structures and vibrations, from starts that learned potentials proposed, and r²SCAN+rVV10, optB88-vdW and RPBE are single points on those structures. optB88-vdW is close kin to rev-vdW-DF2, so their agreement shows little. RPBE has no dispersion, so it binds large fragments too weakly, to the slab and to each other. A star marks what is adsorbed. Energies are electronic, with no zero-point energy unless they say so. PET-MAD ran with D3 dispersion. The slab is Al64Cu24, with its lowest 48 atoms held, in a cell of 1.46 nm² by 27.5 Å, with a dipole correction. Its k-mesh is 3×3 for structures and 3×3 for energies, which are extrapolated from a Gaussian smearing of 0.2 eV. Each energy had a search for lower electronic states. rev-vdW-DF2's also tested for a magnet, and the other methods have spin only where it found one. In a bond or a structure the slab's atoms are marked (s) and the layer's (l), and z is from the slab's highest atom under the layer alone. Atoms count as bonded within 1.22 times the sum of their covalent radii plus 0.1 Å, and hollows of different stacking aren't told apart. Wavenumbers are with the slab held still, so by the reduced mass the stretch of a bond to one of its atoms is too low, by up to about half where that atom is much the lighter. The layer is held still too, so the stretch of a heavy atom's bond to one of its light atoms can be several times too low. The layer's copies are spectators, and whatever the equation names is added to them. Every structure has that same count, which stay whole on the slab but are arranged anew, and its energy is taken against the layer alone, as its own search arranged it, which needn't be the lowest way. What is added can squeeze the spectators into the rest of a small cell, which can cost more than on a wide face at this coverage. Only a metal atom that is added, bare or in a complex, may bond to spectators, and not if one of its ligands is their like. Any other bond to one counts as another species, and so as another step. Whether such a layer would form, or last at a process's temperature, isn't tested here.", "the_layer_alone_in_rev-vdW-DF2": {"copies_by_their_bonds": {"C to 1 Al": 10}, "it_rebuilds_the_face": "It moves atoms of the slab by up to about 0.9 Å."}, "known_errors": ["Against 9 binding energies of H, O and small molecules on Ru, Rh and Ir, derived from measurements, the mean absolute error was 0.33 eV (29% of the mean size) in rev-vdW-DF2, 0.49 (43%) in r²SCAN+rVV10, 0.33 (29%) in optB88-vdW and 0.29 (25%) in RPBE. In rev-vdW-DF2, all of them were too strong. RPBE's error is mostly that of NH₃ and two alkanes, which it binds too weakly or not at all. In rev-vdW-DF2, 7 differences between them of over 0.2 eV (0.61 on average) were 25% off, and 100% had the right sign. So rev-vdW-DF2 missed our pass mark (0.2 eV and 25%, with differences under 50% off and 85% right in sign). Trends between faces are barely tested. No measured case had a halogen, a precursor or a large ligand, or was on Mo or a compound.", "In all 26 whole reactions that were checked against tabulated enthalpies (of metal halides, carbonyls and RuO₄), all four methods put the way from the gaseous precursor to the film too far uphill, by a mean 1.6 to 1.9 eV a molecule (47% to 57% of the mean size). Their spread doesn't show this error, and how it's shared among the steps is unknown.", "That check is of clean faces. Among spectators only two values were checked, water's binding among O on Ru and CO's barrier to burning among O on Rh (with 0.44 of a layer, against the measured 0.5), and the mean absolute error was 0.18 eV (20% of the mean size) in rev-vdW-DF2, 0.33 (37%) in r²SCAN+rVV10, 0.18 (21%) in optB88-vdW and 0.27 (30%) in RPBE. These are too few for a pass.", "A lower arrangement may exist. A fragment that is no step's reactant has seldom had such a start.", "Of 161 random states and tops on covered faces, a search twice as long from another seed found one lower by over 0.1 eV for 29 (18%), by 1.12 eV at most, and only a higher one for 25. It found one for 1 of the 2 that had none.", "In 14 random cases with no spin in the narrower cells, VASP's r²SCAN+rVV10 gave the saddles' heights over their two ends within 0.008 eV of this program's on average (1.0% of their mean size), and 0.04 eV at worst."], "search": "The learned potential PET-MAD relaxed 56 starts, and then 32 changes to the lowest. The starts brought the free molecule down onto the layer or into a hole in it, or took its poses from the clean face, so a lower form may lie behind a barrier. Some were set aside, as it bonded to a spectator (16 starts). Another learned potential relaxed the lowest again. DFT relaxed 5 of the proposed structures.", "reaction": "Al(CH3)2Cl(g) → Al(CH3)2Cl*", "its_energy_eV": {"covered": {"rev-vdW-DF2": -0.55, "r²SCAN+rVV10": -0.62, "optB88-vdW": -0.69, "RPBE": 0.16, "range": "0.85 eV, 168% of their mean size (0.14 eV without RPBE)", "signs": "differ, but only by RPBE's"}, "clean": {"rev-vdW-DF2": -1.33, "r²SCAN+rVV10": -1.44, "optB88-vdW": -1.39, "RPBE": -0.57}}, "rise_from_the_clean_face_eV": {"rev-vdW-DF2": 0.78, "r²SCAN+rVV10": 0.83, "optB88-vdW": 0.7, "RPBE": 0.73, "range": "0.13 eV, 17% of their mean size (0.13 eV without RPBE)", "signs": "agree"}, "entrance": {"about": "A rough estimate of what it costs to get through the layer. PET-MAD pressed the molecule through the layer onto the slab and lifted it off in several ways, and DFT relaxed only the highest point of the lowest one or two, with the height of its centre held and springs that keep its bonds from stretching far, which can raise it. A point whose layer then moved by over 0.8 Å is passed over, so the easiest way in may be lower. It lay 2.8 Å from the slab. That is no saddle, it includes any rearranging of the layer, and the factor has no entropy. The layer moved by up to 0.8 Å in that relaxation, so a point further in may lie higher.", "above_the_free_molecule_eV": {"rev-vdW-DF2": 0.18, "r²SCAN+rVV10": 0.18, "optB88-vdW": 0.07, "RPBE": 1.61, "range": "1.54 eV, 302% of their mean size (0.11 eV without RPBE)", "signs": "agree"}, "°C": [200, 300, 400], "log10_Boltzmann_factor": {"rev-vdW-DF2": [-2.0, -1.6, -1.4], "r²SCAN+rVV10": [-1.9, -1.6, -1.4], "optB88-vdW": [-0.8, -0.7, -0.6], "RPBE": [-17.2, -14.2, -12.1], "range": [16.4, 13.5, 11.5], "range_without_RPBE": [1.2, 0.9, 0.8]}}, "in_rev-vdW-DF2": {"bonded": "it lies clear of the slab", "bonded_on_the_clean_face": "Al to 2 Al; Cl to 1 Al", "bonds_to_the_slab_Å": "none, and the nearest contact is 4.67 Å", "own_bonds_Å": {"Al1–C2": 1.96, "Al1–C6": 1.96, "Al1–Cl10": 2.16}, "bader_charge_e": -0.01, "bader_charges_e": {"Al1": 2.27, "C2": -0.72, "C6": -0.72, "Cl10": -0.83}, "work_function_eV": {"the_layer_alone": 4.59, "with_it": 4.84}, "wavenumbers_cm-1": "27 37 48 63 93 102 114 131 158 166 175 412 577 583 619 673 696 723 1185 1187 1399 1402 1406 1410 2927 2929 2993 2994 3011 3014", "to_the_nearest_spectators_Å": ["H9–H(l) 2.39", "Al1–C(l) 2.69", "H9–H(l) 2.80"], "structure_Å": "Al1 0.00 0.00 4.36; C2 -0.68 -1.75 4.89; H3 -0.66 -1.86 5.98; H4 -0.08 -2.58 4.47; H5 -1.73 -1.89 4.58; C6 -0.97 1.69 4.56; H7 -0.53 2.50 3.97; H8 -0.92 2.00 5.62; H9 -2.04 1.60 4.31; Cl10 2.15 0.21 4.27; H(l) -2.87 0.31 2.48; C(l) -0.28 -0.37 1.71; H(l) -2.81 3.19 2.13"}, "notes": ["Al(CH3)2Cl* is bound differently on the clean face (Al to 2 Al; Cl to 1 Al), so the two faces' values are of unlike states."], "doubts": ["Some of these results are doubtful; see the notes after them."], "notes_on_the_results": {"doubts": ["Al(CH3)2Cl*, with the layer, moves an atom of the slab by about 0.89 Å, so it doesn't simply lie on the face as that was cut."]}, "run_times": ["a search for a fragment's layers with the learned potential PET-MAD (168 atoms): 4,429 s on 16 vCPUs (AMD EPYC).", "anneals by molecular dynamics, and relaxations with a learned potential, and not DFT (128 atoms): 102 s on one shared H100.", "relaxations with a learned potential, and not DFT, 2 runs (128 to 138 atoms): 1 to 2 s each on one shared H100.", "rev-vdW-DF2 relaxation of a slab in our DFT code, 9 runs (128 to 138 atoms): 74 to 1,071 s each on 16 vCPUs (AMD EPYC, Intel Xeon).", "rev-vdW-DF2 single point on a slab in our DFT code, with a search for lower electronic states, 7 runs (128 to 138 atoms): 61 to 525 s each on 16 vCPUs (AMD EPYC, Intel Xeon).", "a search for a fragment's poses with the learned potential PET-MAD (98 atoms): 1,244 s on 16 vCPUs (AMD EPYC).", "a search for a fragment's poses among spectators with the learned potential PET-MAD (138 atoms): 1,157 s on 16 vCPUs (AMD EPYC).", "r²SCAN+rVV10 single point on a slab in our DFT code, with a search for lower electronic states, 4 runs (128 to 138 atoms): 167 to 405 s each on 16 vCPUs (AMD EPYC, Intel Xeon).", "optB88-vdW single point on a slab in our DFT code, with a search for lower electronic states, 4 runs (128 to 138 atoms): 42 to 179 s each on 16 vCPUs (AMD EPYC, Intel Xeon).", "RPBE single point on a slab in our DFT code, with a search for lower electronic states, 4 runs (128 to 138 atoms): 66 to 183 s each on 16 vCPUs (AMD EPYC, Intel Xeon).", "rev-vdW-DF2 force constants of an adsorbate by finite differences in our DFT code, 2 runs (138 atoms): 967 to 2,220 s each on 16 vCPUs (AMD EPYC, Intel Xeon).", "rev-vdW-DF2 relaxation with a molecule's height held in our DFT code, with the learned potential PET-MAD choosing the steps (138 atoms): 232 s on 16 vCPUs (Intel Xeon)."]}